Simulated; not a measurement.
{"material": "amorphous Hf₅₀Zr₃₆Mg₁₄ oxide", "family": "amorphous high-κ oxides", "design": {"base": "Hf", "second": "Mg", "second_percent": 14, "third": "Zr", "third_percent": 36, "fourth": null, "fourth_percent": 0, "nitrogen": 0}, "nominal_atomic_percent": {"Hf": 17.48, "Mg": 4.9, "O": 65.03, "Zr": 12.59}, "method": "One cell of this glass, which learned potentials quenched from the melt and DFT then relaxed. One cell's values scatter about the glass's. Springs kept the hot anions from pairing. So fast a quench leaves more disorder than a real glass has, and the composition may really crystallise or unmix. VASP then calculated the cells in r²SCAN+rVV10 at one k-point, without spin. A cell counts as relaxed if no force is over 0.15 eV/Å. A learned potential proposes how the ions follow a strain or a field, and directions in which it slides are pinned. That can leave one cell's modulus a fifth too high. The moduli are Voigt's averages, an upper bound. Neighbours are counted within 1.32 times the cation's usual distance to its three nearest anions, and their means are over the cations. The mean bond length averages each kind of bond's median. The formation energy is from the elements' crystals and molecules, whose runs had their own cutoff and k-meshes, with no correction. The electrons' responses are plain r²SCAN's. The spectrum is of independent electrons on a finer mesh, with the empty bands raised by HSE06's shift. Tauc's line is fitted where α is 30,000 to 200,000 per cm, and no gap is given where it ends well below the cells' lowest transitions. The index is at 633 nm, from ε∞ in a finite field, with that spectrum's dispersion.", "check_against_measurements": {"summary": "Against measurements on dense films and bulk glasses of oxides and oxynitrides, this method's mean error, and its root-mean-square error in a change, were: density 1% low and 5% (45 cases); Young's modulus 18% low and 21% (29 cases); index 1% high and 3% (34 cases); dielectric constant κ 3% low and 37% (76 cases); Tauc gap 13% low and 23% (31 cases, and 1 with no value). Over amorphous materials of all sorts, they were 1% high and 2% for 50 bond lengths, and 1% high and 13% for 53 coordination numbers. No formation energy or thermal conductivity was compared.", "properties": {"density": {"bar": "met", "least_change_taken_as_resolved": "12%"}, "Young's modulus": {"bar": "missed, with an error in a change of 21% (23% among films), against a bar of 11% and 64% for predicting no change", "least_change_taken_as_resolved": "26%"}, "refractive index": {"bar": "missed, with an error in a change of 4.1% among films, against a bar of 3.5% and 19% for predicting no change", "least_change_taken_as_resolved": "7%"}, "dielectric constant κ": {"bar": "missed, with an error in a change of 37% (45% among films), against a bar of 15% and 90% for predicting no change", "least_change_taken_as_resolved": "57%"}, "Tauc gap": {"bar": "missed, with an error in a change of 23%, against a bar of 9% and 39% for predicting no change", "least_change_taken_as_resolved": "26%"}, "mean bond length": {"bar": "missed, with an error in a change of 2.7% among films, against a bar of 2% and 22% for predicting no change", "least_change_taken_as_resolved": "4%"}, "mean coordination number": {"bar": "missed, with an error in a change of 13% (15% among films), against a bar of 10% and 69% for predicting no change", "least_change_taken_as_resolved": "17%"}}}, "known_limit": "In the comparison with measurements, five of nine films with much La or Zr had a calculated κ of 1.6 to 1.8 times the measured one, though two of LaLuO₃ had a third too little. So a rise in κ that comes from adding either may not be real.", "atoms_in_the_cell": {"Hf": 18, "Mg": 5, "O": 67, "Zr": 13}, "density_g_per_cm3": 7.054, "youngs_modulus_gpa": 132.001, "mean_coordination": 6.028, "mean_bond_length_angstrom": 2.095, "formation_energy_ev_per_atom": -3.603, "static_dielectric_constant": 18.338, "refractive_index": 2.055, "tauc_gap_ev": 5.364, "bulk_modulus_gpa": 117.249, "shear_modulus_gpa": 50.291, "electronic_dielectric_constant": 4.096, "hse06_gap_between_levels_at_gamma_ev": 5.239, "failures": [], "structure_from_the_learned_potential": {"cubic_cell_side_angstrom": 10.975, "positions_angstrom": {"Hf": [[6.356, 7.2, 0.194], [8.416, 0.924, 3.695], [9.24, 6.339, 2.576], [8.061, 4.727, 10.785], [0.216, 0.425, 10.487], [2.737, 0.717, 3.723], [8.097, 1.43, 0.082], [9.225, 9.083, 4.671], [5.006, 1.701, 8.482], [3.265, 3.898, 3.714], [5.649, 3.11, 5.447], [0.715, 8.758, 2.16], [6.088, 9.986, 9.648], [2.288, 2.853, 9.798], [2.974, 6.364, 1.309], [9.956, 3.26, 8.536], [4.997, 3.005, 1.168], [3.329, 7.755, 9.102]], "Mg": [[2.5, 10.66, 8.498], [6.084, 5.576, 2.889], [8.155, 1.797, 6.592], [0.426, 5.52, 10.826], [5.747, 0.029, 2.41]], "O": [[2.094, 8.328, 4.108], [0.431, 2.187, 9.319], [4.206, 1.386, 1.951], [2.049, 4.171, 8.323], [6.945, 3.22, 0.705], [7.598, 2.561, 4.829], [7.478, 0.892, 1.902], [2.52, 8.861, 7.65], [7.083, 6.856, 7.537], [0.408, 10.642, 8.596], [5.378, 3.745, 3.268], [2.703, 8.426, 1.562], [6.165, 1.41, 6.681], [9.067, 1.369, 8.208], [10.531, 5.021, 3.576], [10.448, 5.253, 9.072], [5.069, 3.493, 7.581], [3.916, 2.109, 4.684], [8.14, 7.695, 3.66], [5.199, 10.32, 0.547], [7.568, 8.718, 5.839], [1.623, 6.775, 6.171], [1.584, 10.64, 2.376], [7.445, 9.987, 8.116], [7.434, 5.983, 1.463], [6.638, 10.91, 4.227], [4.164, 4.565, 5.457], [5.569, 6.845, 4.3], [7.339, 8.975, 0.089], [10.252, 1.568, 0.995], [4.675, 9.124, 5.496], [3.636, 4.421, 1.562], [4.09, 10.135, 3.063], [9.13, 10.751, 10.282], [4.332, 2.801, 10.244], [6.036, 5.428, 10.194], [3.03, 9.519, 10.052], [4.106, 6.253, 7.859], [10.544, 9.198, 6.246], [0.288, 9.508, 0.287], [2.13, 0.931, 10.882], [1.266, 3.818, 0.39], [4.942, 7.051, 1.65], [9.663, 3.246, 6.565], [10.668, 7.773, 3.829], [7.99, 4.581, 8.628], [5.247, 8.05, 9.656], [3.052, 1.531, 8.355], [9.788, 4.86, 1.06], [1.696, 4.448, 5.016], [1.031, 6.536, 1.888], [9.847, 7.832, 1.367], [8.776, 0.092, 5.768], [2.014, 10.852, 5.347], [1.769, 2.545, 3.025], [4.891, 10.591, 8.113], [8.353, 6.769, 10.184], [9.716, 8.361, 8.66], [6.492, 1.069, 9.851], [9.241, 6.061, 6.083], [6.741, 4.736, 6.117], [2.324, 6.525, 10.349], [3.077, 6.071, 3.44], [9.65, 10.358, 3.249], [7.874, 5.243, 3.829], [9.014, 3.01, 10.3], [9.73, 2.536, 3.497]], "Zr": [[5.994, 5.253, 8.102], [3.232, 10.387, 0.89], [9.307, 8.691, 10.633], [2.722, 5.107, 6.76], [1.16, 6.268, 4.218], [1.535, 9.02, 5.965], [7.256, 6.689, 5.388], [9.496, 10.393, 7.766], [4.152, 8.21, 3.794], [0.061, 3.139, 1.951], [9.138, 4.062, 4.848], [9.07, 6.474, 8.1], [6.233, 10.218, 6.183]]}}, "structure_relaxed_by_dft": {"cubic_cell_side_angstrom": 10.96, "positions_angstrom": {"Hf": [[6.353, 7.194, 0.187], [8.422, 0.92, 3.688], [9.22, 6.332, 2.573], [8.063, 4.727, 10.763], [0.232, 0.427, 10.477], [2.731, 0.718, 3.721], [8.104, 1.438, 0.087], [9.2, 9.064, 4.657], [5.0, 1.708, 8.484], [3.264, 3.889, 3.7], [5.64, 3.096, 5.439], [0.703, 8.752, 2.166], [6.073, 9.972, 9.634], [2.291, 2.857, 9.803], [2.972, 6.352, 1.312], [9.967, 3.256, 8.522], [5.013, 2.996, 1.179], [3.321, 7.739, 9.084]], "Mg": [[2.522, 10.643, 8.463], [6.078, 5.569, 2.876], [8.149, 1.793, 6.585], [0.427, 5.531, 10.813], [5.748, 0.02, 2.416]], "O": [[2.057, 8.309, 4.089], [0.44, 2.177, 9.326], [4.205, 1.385, 1.954], [2.002, 4.166, 8.318], [6.959, 3.216, 0.702], [7.584, 2.548, 4.819], [7.47, 0.893, 1.903], [2.522, 8.839, 7.637], [7.062, 6.853, 7.528], [0.426, 10.632, 8.578], [5.381, 3.731, 3.252], [2.703, 8.407, 1.575], [6.157, 1.405, 6.682], [9.076, 1.373, 8.193], [10.511, 5.0, 3.568], [10.408, 5.252, 9.083], [5.045, 3.491, 7.561], [3.919, 2.103, 4.676], [8.102, 7.698, 3.641], [5.196, 10.295, 0.56], [7.563, 8.71, 5.843], [1.625, 6.762, 6.156], [1.582, 10.628, 2.373], [7.432, 9.98, 8.107], [7.426, 5.98, 1.46], [6.639, 10.882, 4.228], [4.163, 4.556, 5.44], [5.55, 6.833, 4.285], [7.33, 8.975, 0.071], [10.229, 1.576, 0.986], [4.658, 9.1, 5.486], [3.631, 4.4, 1.557], [4.083, 10.121, 3.067], [9.137, 10.747, 10.251], [4.339, 2.814, 10.233], [6.027, 5.417, 10.185], [3.03, 9.509, 10.038], [4.088, 6.231, 7.85], [10.526, 9.179, 6.23], [0.301, 9.485, 0.283], [2.138, 0.95, 10.889], [1.264, 3.834, 0.397], [4.934, 7.035, 1.648], [9.634, 3.257, 6.558], [10.622, 7.742, 3.819], [7.972, 4.578, 8.612], [5.233, 8.033, 9.64], [3.048, 1.539, 8.356], [9.773, 4.858, 1.063], [1.694, 4.432, 5.002], [1.027, 6.521, 1.905], [9.83, 7.817, 1.363], [8.782, 0.102, 5.74], [2.015, 10.833, 5.347], [1.769, 2.539, 3.02], [4.865, 10.577, 8.109], [8.327, 6.773, 10.168], [9.713, 8.346, 8.647], [6.483, 1.06, 9.851], [9.23, 6.081, 6.062], [6.74, 4.724, 6.104], [2.321, 6.518, 10.342], [3.072, 6.053, 3.433], [9.657, 10.332, 3.225], [7.849, 5.243, 3.822], [9.009, 3.011, 10.267], [9.713, 2.529, 3.494]], "Zr": [[5.983, 5.24, 8.095], [3.229, 10.368, 0.893], [9.301, 8.686, 10.619], [2.71, 5.085, 6.747], [1.144, 6.251, 4.2], [1.531, 8.997, 5.961], [7.226, 6.688, 5.379], [9.497, 10.375, 7.756], [4.126, 8.187, 3.772], [0.056, 3.147, 1.955], [9.107, 4.055, 4.841], [9.049, 6.474, 8.08], [6.208, 10.2, 6.183]]}}, "run_times": ["melt and quench on the learned potential PET-MAD-S 1.6 (with VASP's single points, to correct its pressure), 6 runs (97 to 103 atoms): 5,997 to 11,158 s each on 4 vCPUs (AMD EPYC).", "r²SCAN+rVV10 relaxation in VASP, 6 runs (97 to 103 atoms): 343 to 648 s each on 16 vCPUs (AMD EPYC).", "r²SCAN response to a field in VASP, 4 runs (103 atoms): 1,834 to 3,038 s each on 16 vCPUs (AMD EPYC).", "r²SCAN+rVV10 force constants in VASP, 4 runs (103 atoms): 743 to 3,502 s each on 16 vCPUs (AMD EPYC).", "r²SCAN+rVV10 elastic constants in VASP, 6 runs (97 to 103 atoms): 1,014 to 1,824 s each on 16 vCPUs (AMD EPYC).", "HSE06 levels in VASP, 4 runs (103 atoms): 287 to 367 s each on 16 vCPUs (AMD EPYC).", "r²SCAN optical spectrum in VASP, 4 runs (103 atoms): 700 to 1,117 s each on 16 vCPUs (AMD EPYC)."]}